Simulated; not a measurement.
{"formula": "MnAu7", "space_group": "I4/mmm", "property": "plasma frequency and Fermi velocity", "method": {"name": "r²SCAN", "program": "The DFT code and BoltzTraP2 26.3.1", "known_error": "In our tests on 28 metals, its plasma frequencies missed the measured ones by 13% in the median and were mostly too high, most of all in the magnets Fe and FeSn, at 1.7 and 2.6 times the measured."}, "notes": ["BoltzTraP2 interpolated the bands from 2436 irreducible k-points. The sums over the Fermi surface are at 300 K, without spin–orbit coupling. The plasma frequency is Drude's, unscreened. All electrons are taken to have one mean free path λ, which isn't calculated. Correlations that make electrons heavier are left out.", "These are the figures of the magnetic order that is given, and can change much with that order.", "The remaining notes are on the crystal's structure and ground state.", "r²SCAN can give a metal moments that are too large, or that the real one lacks, and can choose the wrong order."], "caution": "The crystal's structure or ground state is in some doubt; see the notes after the results.", "structure": {"cell": {"a": 4.104, "c": 16.403}, "sites": [["Mn", "2a", 0, 0, 0], ["Au", "2b", 0, 0, 0.5], ["Au", "4e", 0, 0, 0.2519], ["Au", "8g", 0, 0.5, 0.1215]], "relaxed_in": "r²SCAN", "starting_structure": "a calculated one from the Alexandria database"}, "values": {"plasma_frequency_eV": 7.21, "rms_fermi_velocity_1e5_m_per_s": 11.3, "resistivity_times_mean_free_path_1e-16_ohm_m2": 11.2, "lowest_plasma_frequency_eV": 6.82, "highest_plasma_frequency_eV": 7.39, "resistivity_times_mean_free_path_along_best_axis_1e-16_ohm_m2": 10.6, "resistivity_times_mean_free_path_along_worst_axis_1e-16_ohm_m2": 12.6, "spin_polarisation_of_current_percent": 37}, "ground_state": {"method": "r²SCAN", "program": "dft", "energy_above_hull_meV_per_atom": 7, "magnetic_order": "ferromagnetic", "kind_of_order_is_decided_in_this_method": false}, "notes_on_the_results": {"notes": ["The plasma frequency is 7.39 eV in the ab plane and 6.82 along c, with a root mean square of 7.21.", "The resistivity times λ is 10.6 × 10⁻¹⁶ Ω m² in the ab plane and 12.6 along c, with a harmonic mean of 11.2.", "The mean plasma frequency is 5.96 eV for the majority spin and 4.06 eV for the minority spin, which add in squares. In these sums the two spins have 0.14 and 0.13 states per eV and atom, with root-mean-square velocities of 13.2 and 9.02 × 10⁵ m/s. With one relaxation time, the current's spin polarisation is 37%, in favour of the majority spin.", "The remaining notes are on the crystal's structure and ground state.", "The magnetic order is undecided, since the lowest states are too close to rank with confidence."]}, "run_times": {"this_property": ["r²SCAN single point with band energies, 16 runs (8 atoms, 800 k-points, spin-polarised): from 14 s (bands at 60 k-points) to 36 s (bands at 320 k-points) on 16 vCPUs (AMD EPYC), summing to 6.4 min.", "BoltzTraP2, band interpolation and Boltzmann transport, 5 runs (8 atoms, 11 bands): from 28 s (60 irreducible k-points) to 81 s (2,436 irreducible k-points) on 4 vCPUs (AMD EPYC), summing to 3.4 min.", "Together these used 1.9 vCPU-hours."]}}